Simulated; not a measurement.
{"formula": "NaErSe2", "space_group": "R-3m", "property": "Bader charges", "method": {"name": "r²SCAN, with Bader's analysis of the density", "program": "our DFT code", "known_error": "In our tests on ten compounds of lanthanides with 4f in the core, our DFT code's charge on the lanthanide was 0.03 to 0.08 e higher than VASP's, and no other element's differed by more."}, "notes": ["A Bader charge is not an oxidation state: in a salt it's usually smaller, and in an alloy it also counts how the atoms share the space.", "Our own script averages the atoms' charges, and gives any maximum of the density on a bond between two like atoms of a non-metal or metalloid to those atoms.", "The remaining notes are on the crystal's structure and ground state.", "Er is calculated as trivalent, with its 4f electrons held in the core, so their moment and levels are left out. Its PAW file is pslibrary's, regenerated with an added f projector that was set by agreement with VASP.", "The gap in r²SCAN is usually too narrow, but the 4f levels that are left out, above all Pr's and Tb's, can really lie inside a wide gap, and make the real one narrower still."], "structure": {"cell": {"a": 4.087, "c": 20.746}, "sites": [["Na", "3a", 0, 0, 0], ["Er", "3b", 0, 0, 0.5], ["Se", "6c", 0, 0, 0.2429]], "relaxed_in": "r²SCAN", "starting_structure": "a calculated one from the Materials Project"}, "values": {"mean_charges_e": {"Na": 0.86, "Er": 1.91, "Se": -1.39}, "mean_basin_volumes_Å3": {"Na": 9.6, "Er": 15.5, "Se": 37.5}}, "ground_state": {"method": "r²SCAN", "program": "our DFT code", "energy_above_hull_meV_per_atom": 0, "magnetic_order_without_4f_moments": "none"}, "run_times": {"this_property": ["Our DFT code, r²SCAN single point with Bader charges (4 atoms, 400 k-points): 5 s on 4 vCPUs (AMD EPYC)."]}}